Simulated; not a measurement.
{"formula": "BiIrTe", "space_group": "P2_13", "property": "phonon spectrum", "method": {"name": "harmonic phonons by finite displacements in r²SCAN", "program": "The DFT code for the forces and phonopy 4.13 for the interpolation, with our own scripts for the force constants and sums", "known_error": "In our tests of r²SCAN on insulators without moments, the highest optical frequency at Γ, without any longitudinal shift, was typically 1.3% from the measured one (91 crystals) and the entropy at 298 K 1.2% (62), with nine in ten within about 6 and 4%, but one soft polar mode was 30% too low."}, "notes": ["The force constants are from frozen waves at 4 distinct wavevectors, on a superlattice that is at least 13 Å across.", "The LO–TO splitting is from Born charges and ε∞ found by perturbation theory with r²SCAN.", "The optical frequencies at Γ are without the shift of the longitudinal modes.", "The sums over the modes are given whether or not the crystal survives to each temperature, and leave out anharmonicity and thermal expansion.", "An instability between the calculated wavevectors could be missed, as could a weak one to a uniform strain.", "The Debye temperature is that of a Debye spectrum with the same mean frequency, and can lie far from the usual one, which rests on the sound waves.", "The dispersion's lines are in the reciprocal axes of the conventional cell, and run from Γ up to the wave that doubles the primitive cell. A point with * is interpolated, which is least sure for the lowest branches, and can make a real mode imaginary. At ζ = 0 the longitudinal modes have their shift for that direction.", "The vibrations are calculated without spin–orbit coupling, which can shift them with such heavy atoms.", "The remaining notes are on the crystal's structure and ground state.", "With spin–orbit coupling a gap in r²SCAN is usually too narrow, so it needn't be nearer the real one than the gap without."], "caution": "The crystal's structure or ground state is in some doubt; see the notes after the results.", "values": {"has_imaginary_modes": false, "highest_frequency_cm-1": 192, "optical_frequencies_at_gamma_cm-1": [78, 78, 78, 79, 93, 93, 114, 114, 114, 125, 129, 129, 131, 131, 131, 137, 137, 137, 151, 151, 151, 158, 167, 167, 167, 176, 176, 181, 181, 181, 182, 182, 182], "highest_longitudinal_frequency_at_gamma_cm-1": 192, "frequencies_at_zone_boundary_cm-1": {"X": [53, 53, 55, 55, 92, 92, 94, 94, 96, 96, 102, 102, 116, 116, 117, 117, 136, 136, 147, 147, 149, 149, 157, 157, 166, 166, 172, 172, 175, 175, 177, 177, 181, 181, 184, 184], "M": [72, 72, 74, 74, 83, 83, 84, 84, 92, 92, 98, 98, 117, 117, 123, 123, 135, 135, 140, 140, 156, 156, 156, 156, 171, 171, 172, 172, 177, 177, 178, 178, 181, 181, 184, 184], "R": [79, 79, 79, 79, 84, 84, 84, 84, 88, 88, 88, 88, 128, 128, 128, 128, 136, 136, 136, 136, 149, 149, 149, 149, 177, 177, 177, 177, 177, 177, 177, 177, 184, 184, 184, 184]}, "dispersion_cm-1": {"(ζ, 0, 0)": {"ζ = 0": [0, 0, 0, 78, 78, 79, 80, 93, 93, 114, 114, 115, 125, 129, 129, 131, 131, 135, 137, 137, 140, 151, 151, 152, 158, 167, 167, 167, 176, 176, 181, 181, 181, 182, 182, 192], "ζ = 1/4*": [29, 29, 54, 73, 75, 83, 87, 91, 95, 105, 106, 112, 120, 123, 124, 128, 134, 136, 140, 144, 144, 151, 154, 154, 161, 167, 170, 170, 174, 177, 178, 180, 182, 182, 182, 190], "ζ = 1/2": [53, 53, 55, 55, 92, 92, 94, 94, 96, 96, 102, 102, 116, 116, 117, 117, 136, 136, 147, 147, 149, 149, 157, 157, 166, 166, 172, 172, 175, 175, 177, 177, 181, 181, 184, 184]}, "(ζ, ζ, 0)": {"ζ = 0": [0, 0, 0, 78, 78, 79, 80, 93, 93, 114, 114, 115, 125, 129, 129, 131, 131, 135, 137, 137, 140, 151, 151, 152, 158, 167, 167, 167, 176, 176, 181, 181, 181, 182, 182, 192], "ζ = 1/4*": [41, 46, 69, 75, 77, 82, 88, 89, 96, 98, 101, 106, 116, 119, 124, 129, 135, 137, 139, 146, 148, 152, 154, 156, 165, 168, 171, 172, 173, 175, 178, 180, 181, 182, 182, 189], "ζ = 1/2": [72, 72, 74, 74, 83, 83, 84, 84, 92, 92, 98, 98, 117, 117, 123, 123, 135, 135, 140, 140, 156, 156, 156, 156, 171, 171, 172, 172, 177, 177, 178, 178, 181, 181, 184, 184]}, "(ζ, ζ, ζ)": {"ζ = 0": [0, 0, 0, 78, 78, 79, 80, 93, 93, 114, 114, 115, 125, 129, 129, 131, 131, 135, 137, 137, 140, 151, 151, 152, 158, 167, 167, 167, 176, 176, 181, 181, 181, 182, 182, 192], "ζ = 1/4*": [53, 53, 74, 79, 81, 83, 89, 89, 94, 96, 98, 98, 114, 120, 123, 131, 133, 133, 143, 144, 149, 153, 154, 157, 168, 170, 172, 173, 175, 176, 177, 180, 181, 182, 182, 188], "ζ = 1/2": [79, 79, 79, 79, 84, 84, 84, 84, 88, 88, 88, 88, 128, 128, 128, 128, 136, 136, 136, 136, 149, 149, 149, 149, 177, 177, 177, 177, 177, 177, 177, 177, 184, 184, 184, 184]}}, "density_of_states": {"bin_width_cm-1": 10, "percent_of_modes": [0, 0, 0, 1, 1, 2, 3, 5, 8, 10, 3, 5, 6, 7, 6, 10, 4, 18, 11, 0]}, "mean_frequency_cm-1": 132, "mean_frequency_by_element_cm-1": {"Bi": 114, "Ir": 131, "Te": 151}, "debye_temperature_of_the_mean_frequency_K": 254, "widest_gap_cm-1": 0, "zero_point_energy_meV_per_atom": 24.6, "vibrational_free_energy_meV_per_atom": {"50 K": 24, "100 K": 19, "200 K": -4, "298 K": -38, "600 K": -187, "1000 K": -444}, "vibrational_entropy_J_per_K_mol_atoms": {"50 K": 4.3, "100 K": 14.1, "200 K": 28.7, "298 K": 38.1, "600 K": 55.2, "1000 K": 67.9}, "isochoric_heat_capacity_J_per_K_mol_atoms": {"50 K": 9.3, "100 K": 18.4, "200 K": 23.0, "298 K": 24.0, "600 K": 24.7, "1000 K": 24.9}, "isochoric_specific_heat_at_298_K_J_per_g_K": 0.136, "mean_on_site_force_constant_N_per_m": {"Bi": 177, "Ir": 212, "Te": 183}, "rms_displacement_along_one_axis_at_298_K_Å": {"Bi": 0.064, "Ir": 0.059, "Te": 0.063}, "rms_displacement_along_one_axis_at_0_K_Å": {"Bi": 0.028, "Ir": 0.028, "Te": 0.031}}, "structure": {"cell": {"a": 6.568}, "sites": [["Bi", "4a", 0.3688, 0.3688, 0.3688], ["Ir", "4a", 0.0067, 0.0067, 0.0067], ["Te", "4a", 0.6254, 0.6254, 0.6254]], "relaxed_in": "r²SCAN", "starting_structure": "a calculated one from the Alexandria database"}, "ground_state": {"method": "r²SCAN", "program": "dft", "energy_above_hull_meV_per_atom": 0, "magnetic_order": "none"}, "notes_on_the_results": {"notes": ["The zone's boundary is listed only where a wave doubles the cell. The softest mode there has 46% of its kinetic energy on Bi, 32% on Ir and 22% on Te, and moves the atoms mostly across the wavevector. Bi moves furthest.", "The spectrum has no gap wider than 6 cm⁻¹.", "The remaining notes are on the crystal's structure and ground state.", "Without spin–orbit coupling, a narrow gap in r²SCAN of a compound of Sb, Te, Hg or Tl can be too wide as well as too narrow."]}, "run_times": {"this_property": ["r²SCAN single point (12 atoms, 256 k-points): 24 s on 4 vCPUs (AMD EPYC).", "r²SCAN single point, 27 runs: from 22 s (12 atoms, 256 k-points) to 88 s (24 atoms, 128 k-points) on 16 vCPUs (AMD EPYC), summing to 28 min.", "r²SCAN DFPT permittivity and Born charges with their ground state (12 atoms, 5×5×5 k-mesh, further k-points of its own for the field's response): 26 s on 16 vCPUs (AMD EPYC).", "phonopy, phonon spectrum and thermal properties from given force constants (12 atoms): 2 s on 4 vCPUs (AMD EPYC).", "phonopy, phonon density of states from given force constants (12 atoms): 2 s on 4 vCPUs (AMD EPYC).", "phonopy, phonon dispersion from given force constants (12 atoms): 2 s on 4 vCPUs (AMD EPYC).", "Together these used 7.6 vCPU-hours."]}}